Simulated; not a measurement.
{"formula": "Ba2CaCuV2F14", "space_group": "C2/c", "property": "surface energy and band edges", "of": {"face": "(3 1 0)", "termination": "F, with 3 F at 0.53 Å and 2 F at 0.88 Å beneath it as cut"}, "method": {"name": "r²SCAN+U (U = 1 eV on V) on a slab", "program": "dft"}, "notes": ["The cut isn't flat, but goes round some atoms.", "In the slab, the orbitals that have a U started from the crystal's own filling. The free atoms were slightly shaken. The outer ions' other fillings weren't searched, and one may lie lower.", "The slab is bare and stoichiometric. A learned potential (PET-OMat) chose its cut and starting positions, from which r²SCAN+U relaxed it, with its middle held.", "The remaining notes are on the crystal's structure and ground state.", "r²SCAN+U can choose the wrong magnetic order, or give one to a crystal that really has none."], "caution": "Some of these results are doubtful; see the notes after them.", "values": {"surface_energy_J_per_m2": null, "ionisation_energy_eV": null, "electron_affinity_eV": null}, "structure": {"cell": {"a": 13.809, "b": 5.368, "c": 14.812, "beta": 91.93}, "sites": [["Ba", "8f", 0.1893, 0.4332, 0.1225], ["Ca", "4e", 0, 0.9202, 0.25], ["Cu", "4a", 0, 0, 0], ["V", "8f", 0.1208, 0.4769, 0.3761], ["F", "8f", 0.0085, 0.4263, 0.6553], ["F", "8f", 0.0522, 0.0668, 0.1167], ["F", "8f", 0.0839, 0.2876, 0.4852], ["F", "8f", 0.1218, 0.205, 0.292], ["F", "8f", 0.1379, 0.2377, 0.9547], ["F", "8f", 0.1597, 0.2976, 0.7761], ["F", "8f", 0.2473, 0.0905, 0.5941]], "relaxed_in": "r²SCAN+U (U = 1 eV on V)", "starting_structure": "a calculated one from the Materials Project", "slab": {"atoms": 120, "thickness_A": 10.5, "surface_cell": {"a": 10.61, "b": 14.81, "gamma": 91.3}}}, "ground_state": {"method": "r²SCAN+U", "program": "dft", "energy_above_hull_meV_per_atom": 0, "magnetic_order": "ferrimagnetic", "kind_of_order_is_decided_in_this_method": false}, "notes_on_the_results": {"notes": ["The slab, or the cell that it's set against, may not have kept the crystal's state of spins and orbitals, since the slab has under a quarter of that cell's gap. So its figures are unreliable, and none is given as a value.", "The cut breaks 10.2 Ba–F (2.67 to 3.21 Å), 3.8 Ca–F (2.33 to 2.52 Å) and 2.5 Cu–F (1.95 to 2.41 Å) bonds per nm², for the two new faces together.", "The remaining notes are on the crystal's structure and ground state.", "The magnetic order is undecided, since the lowest states are too close to rank with confidence.", "The crystal has moments on Cu, which has no U, and in our tests on such compounds the gap in r²SCAN+U was typically a third of HSE06's."], "on_the_method": {"known_error": "None applies, since it gives no value."}}, "run_times": {"this_property": ["The learned potential PET-OMat, first guess at the structure, which DFT may not use (40 atoms): 8 s on 4 vCPUs (AMD EPYC).", "The learned potential PET-OMat, screening and relaxations of candidate slabs, 5 runs: from 10 s (at most 96 atoms) to 15 min (at most 200 atoms, 13 faces) on 16 vCPUs (AMD EPYC), summing to 28 min.", "r²SCAN+U relaxation in a fixed cell, 13 runs (spin-polarised): from 2.2 min (40 atoms, 28 k-points, 6 steps) to 42 min (120 atoms, 14 k-points, cell with vacuum, 6 steps) on 16 vCPUs (Intel Xeon), summing to 3.4 h.", "r²SCAN+U relaxation in a fixed cell (120 atoms, 12 k-points, spin-polarised, cell with vacuum, 6 steps): 20 min on 32 vCPUs (Intel Xeon).", "r²SCAN+U single point, 16 runs (spin-polarised): from 35 s (40 atoms, 28 k-points) to 30 min (160 atoms, 8 k-points, cell with vacuum) on 16 vCPUs (Intel Xeon), summing to 2.3 h.", "r²SCAN+U single point, 2 runs (spin-polarised, cell with vacuum): 13 min (120 atoms, 33 k-points) and 56 min (160 atoms, 44 k-points) on 32 vCPUs (Intel Xeon).", "r²SCAN+U single point with band energies, 2 runs (spin-polarised): 22 s (40 atoms, 15 k-points, bands at 1 k-point) and 14 min (80 atoms, 24 k-points, bands at 29 k-points, cell with vacuum) on 16 vCPUs (Intel Xeon).", "HSE06 single point with band energies (40 atoms, 15 k-points, bands at 2 k-points, spin-polarised): 2.7 min on 32 vCPUs (Intel Xeon).", "Together these used 150 vCPU-hours.", "These runs were for 6 cuts of its faces together."]}}